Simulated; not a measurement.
{"formula": "Mg2SeS", "space_group": "P3m1", "property": "Pockels effect", "method": {"name": "r²SCAN perturbation theory for χ⁽²⁾, the Raman tensors, the Born charges and the vibrations at Γ, in a clamped cell at 0 K and at low optical frequency", "program": "The DFT code, with our own scripts for combining those by Veithen, Gonze and Ghosez's formula", "known_error": "In our tests on ten bulk crystals with gaps over 1.5 eV in r²SCAN, a main entry was typically 16% from the measured one and 0.6 to 1.3 times it, but three or four times off against films of AlN and GaN, and other entries were rougher."}, "notes": ["r is in Voigt's notation, with x along a and z along c. Symmetry gives the entries that aren't listed, and all change sign in the inverted crystal.", "Each largest value is over all polarisations of the light and directions of the field. The field's sense, which isn't given, is the one that makes r positive, and its parts' signs follow that.", "A field E changes the refractive index n by −n³rE/2.", "The remaining notes are on the crystal's structure and ground state.", "The gap in r²SCAN is typically 20 to 30% too narrow, by our tests."], "structure": {"cell": {"a": 4.123, "c": 6.64}, "sites": [["Mg", "1a", 0, 0, 0], ["Mg", "1b", "1/3", "2/3", 0.4769], ["Se", "1a", 0, 0, 0.6111], ["S", "1b", "1/3", "2/3", 0.1073]], "relaxed_in": "r²SCAN", "starting_structure": "a calculated one from the Open Quantum Materials Database"}, "values": {"largest_r_pm_per_V": 1.52, "largest_n3r_pm_per_V": 12.4, "largest_n3r_over_the_permittivity_along_the_field_pm_per_V": 1.78, "of_the_largest_r": {"light_polarised": "along c", "field": "along c", "electrons_part_pm_per_V": -0.06, "ions_part_pm_per_V": 1.58, "clamped_permittivity_along_the_field": 6.98, "vibrations_that_give_most": [{"frequency_cm-1": 280, "part_pm_per_V": 1.42, "kinetic_energy": "81% on Mg and 15% on S"}, {"frequency_cm-1": 334, "part_pm_per_V": 0.2, "kinetic_energy": "68% on Mg and 32% on S"}]}, "r_pm_per_V": {"r33": -1.52, "r13": 0.2, "r51": 0.19, "r22": -0.01}, "electrons_parts_pm_per_V": {"r33": 0.06, "r13": -0.25, "r51": -0.24, "r22": 0.0}, "ions_parts_pm_per_V": {"r33": -1.58, "r13": 0.45, "r51": 0.43, "r22": -0.01}, "refractive_indices_for_light_polarised": {"across c": 1.995, "along c": 2.016}}, "ground_state": {"method": "r²SCAN", "program": "dft", "energy_above_hull_meV_per_atom": 21, "magnetic_order": "none"}, "notes_on_the_results": {"notes": ["The electrons' response keeps r²SCAN's own gap, which is about 3.5 eV on its k-mesh, though a mesh can miss the band edges. The cell is clamped, as above its acoustic resonances, so the part that a piezoelectric strain adds is left out.", "The product n³r is largest for about the same light and field as r.", "The ratio of n³r to the clamped permittivity along the field is largest for about the same light and field as r."]}, "run_times": {"this_property": ["r²SCAN DFPT Raman tensors and χ⁽²⁾ with their ground state (4 atoms, 48 k-points, 144-point k-mesh for the density and further k-points of its own for the field's response): 24 s on 16 vCPUs (AMD EPYC).", "r²SCAN DFPT Γ-point phonons, permittivity and Born charges with their ground state (4 atoms, 144 k-points, further k-points of its own for the field's response): 18 s on 4 vCPUs (AMD EPYC).", "Together these used 7.6 vCPU-minutes."]}}